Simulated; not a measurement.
{"material": "amorphous Y₀.₆In₀.₄O₁.₅ on 4H-SiC", "family": "amorphous insulators on GaN and silicon carbide", "design": {"channel": "4H-SiC", "host": "Y", "guest": "In", "share": 0.4, "nitrogen": 0}, "what": "one periodic stack of amorphous Y₀.₆In₀.₄O₁.₅ and 4H-SiC(0001), with two interfaces", "formula": "In16Y24C120H24O72Si120", "method": "Quenched from the melt with the learned potential PET-MAD, and partly relaxed in r²SCAN with the channel's inner planes held. The barriers use this stack's line-up, HSE06 edges for the channel, and dielectric-dependent PBE0 edges for the vibrating glass. The channel is two mirrored halves, whose backs are capped with hydrogen and face each other across a gap.", "check_against_measurements": {"summary": "Barriers for holes were compared with 18 photoemission values from three groups, mostly of simple oxides on GaN. A change of insulator within one group's values was 0.63 eV off, against 1.03 eV for predicting no change, but among the metal oxides alone it was hardly better than predicting no change. Barriers for electrons failed the same check (1.6 eV off, no better than no change), and oxynitrides, the interface's own dipole and the other properties are unchecked.", "properties": {"barrier for holes": {"bar": "missed, with an error in a change of 0.63 eV, where 0.5 was allowed and predicting no change gives 1.03", "least_change_taken_as_resolved": "0.65 eV"}}, "failed": {"barrier for electrons": "an error in a change of 1.63 eV, against a bar of 0.50 and 1.60 for predicting no change"}}, "known_limit": "Against 12 measured cases on GaN and SiC, ten of this method's conduction edges were within about 0.8 eV, as often high as low. MgO's was about 3 eV too low, and that of an oxide of Al and Ti 1.5 eV too high. So a change in the barrier for electrons between insulators was no better than predicting none.", "caveats": ["By our own rule, a cell is partly crystallised if its cations' strongest Bragg peak is over half a perfect crystal's. Glassy ones have 0.15 to 0.4 of it, and some lie between.", "The hybrid's gaps of these glasses can miss those of real films by about 2 eV either way. Silica's is 9.9 eV against a measured 8.9 (Afanas'ev and Stesmans, 2000), and MgO's barriers on GaN are 2.3 eV for holes and 0.1 for electrons, against a measured 1.2 and 2.8 (Supardan and colleagues, 2019)."], "quench_ps": 13.8, "partly_crystallised": false, "strongest_bragg_peak_of_the_cations": 0.275, "barriers_ev": {"electrons": -0.976, "holes": 2.06}, "r2scan_gap_at_one_k_point_ev": 1.309, "largest_force_left_ev_angstrom": 0.31, "structure_from_learned_potential": {"lattice_angstrom": [[9.228, 5.328, 0.0], [-9.228, 5.328, 0.0], [0.0, 0.0, 46.346]], "sites_fractional": [["Si", 0.0008, 0.5025, 0.5896], ["Si", 0.1692, 0.8375, 0.5933], ["Si", 0.9991, 0.999, 0.5912], ["Si", 0.1663, 0.336, 0.5912], ["Si", 0.3351, 0.6698, 0.5923], ["Si", 0.3319, 0.1693, 0.5936], ["Si", 0.4991, 0.504, 0.5943], ["Si", 0.6677, 0.8385, 0.5927], ["Si", 0.501, 0.0015, 0.5919], ["Si", 0.669, 0.3372, 0.5929], ["Si", 0.8311, 0.669, 0.5909], ["Si", 0.8355, 0.1702, 0.5903], ["C", 0.1684, 0.6709, 0.578], ["C", 0.3341, 0.0036, 0.5783], ["C", 0.1665, 0.1686, 0.578], ["C", 0.3339, 0.5016, 0.5781], ["C", 0.5, 0.8354, 0.5775], ["C", 0.5004, 0.3364, 0.5795], ["C", 0.6639, 0.6684, 0.5781], ["C", 0.835, 0.0029, 0.5771], ["C", 0.6672, 0.1699, 0.5776], ["C", 0.8325, 0.5023, 0.577], ["C", 0.0011, 0.8338, 0.5775], ["C", 0.0019, 0.3359, 0.5763], ["Si", 0.1669, 0.6676, 0.5375], ["Si", 0.3332, 0.0006, 0.5379], ["Si", 0.1667, 0.1669, 0.5375], ["Si", 0.334, 0.5004, 0.5377], ["Si", 0.5, 0.8335, 0.5375], ["Si", 0.5001, 0.334, 0.5383], ["Si", 0.6654, 0.6666, 0.5377], ["Si", 0.8334, 0.0002, 0.5372], ["Si", 0.6663, 0.1672, 0.5374], ["Si", 0.8331, 0.5001, 0.537], ["Si", 0.0004, 0.8333, 0.5373], ["Si", 0.0005, 0.3339, 0.5366], ["C", 0.1667, 0.5, 0.5235], ["C", 0.3333, 0.8333, 0.5235], ["C", 0.1667, 1.0, 0.5235], ["C", 0.3333, 0.3333, 0.5235], ["C", 0.5, 0.6667, 0.5235], ["C", 0.5, 0.1667, 0.5235], ["C", 0.6667, 0.5, 0.5235], ["C", 0.8333, 0.8333, 0.5235], ["C", 0.6667, 1.0, 0.5235], ["C", 0.8333, 0.3333, 0.5235], ["C", 0.0, 0.6667, 0.5235], ["C", 0.0, 0.1667, 0.5235], ["Si", 0.1667, 0.5, 0.4826], ["Si", 0.3333, 0.8333, 0.4826], ["Si", 0.1667, 1.0, 0.4826], ["Si", 0.3333, 0.3333, 0.4826], ["Si", 0.5, 0.6667, 0.4826], ["Si", 0.5, 0.1667, 0.4826], ["Si", 0.6667, 0.5, 0.4826], ["Si", 0.8333, 0.8333, 0.4826], ["Si", 0.6667, 1.0, 0.4826], ["Si", 0.8333, 0.3333, 0.4826], ["Si", 0.0, 0.6667, 0.4826], ["Si", 0.0, 0.1667, 0.4826], ["C", 0.1667, 0.6667, 0.469], ["C", 0.3333, 0.0, 0.469], ["C", 0.1667, 0.1667, 0.469], ["C", 0.3333, 0.5, 0.469], ["C", 0.5, 0.8333, 0.469], ["C", 0.5, 0.3333, 0.469], ["C", 0.6667, 0.6667, 0.469], ["C", 0.8333, 0.0, 0.469], ["C", 0.6667, 0.1667, 0.469], ["C", 0.8333, 0.5, 0.469], ["C", 0.0, 0.8333, 0.469], ["C", 0.0, 0.3333, 0.469], ["Si", 0.1667, 0.6667, 0.4283], ["Si", 0.3333, 0.0, 0.4283], ["Si", 0.1667, 0.1667, 0.4283], ["Si", 0.3333, 0.5, 0.4283], ["Si", 0.5, 0.8333, 0.4283], ["Si", 0.5, 0.3333, 0.4283], ["Si", 0.6667, 0.6667, 0.4283], ["Si", 0.8333, 0.0, 0.4283], ["Si", 0.6667, 0.1667, 0.4283], ["Si", 0.8333, 0.5, 0.4283], ["Si", 0.0, 0.8333, 0.4283], ["Si", 0.0, 0.3333, 0.4283], ["C", 1.0, 0.5, 0.4148], ["C", 0.1667, 0.8333, 0.4148], ["C", 0.0, 0.0, 0.4148], ["C", 0.1667, 0.3333, 0.4148], ["C", 0.3333, 0.6667, 0.4148], ["C", 0.3333, 0.1667, 0.4148], ["C", 0.5, 0.5, 0.4148], ["C", 0.6667, 0.8333, 0.4148], ["C", 0.5, 1.0, 0.4148], ["C", 0.6667, 0.3333, 0.4148], ["C", 0.8333, 0.6667, 0.4148], ["C", 0.8333, 0.1667, 0.4148], ["Si", 1.0, 0.5, 0.374], ["Si", 0.1667, 0.8333, 0.374], ["Si", 0.0, 0.0, 0.374], ["Si", 0.1667, 0.3333, 0.374], ["Si", 0.3333, 0.6667, 0.374], ["Si", 0.3333, 0.1667, 0.374], ["Si", 0.5, 0.5, 0.374], ["Si", 0.6667, 0.8333, 0.374], ["Si", 0.5, 1.0, 0.374], ["Si", 0.6667, 0.3333, 0.374], ["Si", 0.8333, 0.6667, 0.374], ["Si", 0.8333, 0.1667, 0.374], ["C", 0.1667, 0.6667, 0.3604], ["C", 0.3333, 0.0, 0.3604], ["C", 0.1667, 0.1667, 0.3604], ["C", 0.3333, 0.5, 0.3604], ["C", 0.5, 0.8333, 0.3604], ["C", 0.5, 0.3333, 0.3604], ["C", 0.6667, 0.6667, 0.3604], ["C", 0.8333, 0.0, 0.3604], ["C", 0.6667, 0.1667, 0.3604], ["C", 0.8333, 0.5, 0.3604], ["C", 0.0, 0.8333, 0.3604], ["C", 0.0, 0.3333, 0.3604], ["H", 0.1667, 0.6667, 0.3373], ["H", 0.3333, 0.0, 0.3373], ["H", 0.1667, 0.1667, 0.3373], ["H", 0.3333, 0.5, 0.3373], ["H", 0.5, 0.8333, 0.3373], ["H", 0.5, 0.3333, 0.3373], ["H", 0.6667, 0.6667, 0.3373], ["H", 0.8333, 0.0, 0.3373], ["H", 0.6667, 0.1667, 0.3373], ["H", 0.8333, 0.5, 0.3373], ["H", 0.0, 0.8333, 0.3373], ["H", 0.0, 0.3333, 0.3373], ["Si", 0.0008, 0.5023, 0.9994], ["Si", 0.1695, 0.8364, 0.9997], ["Si", 0.0014, 0.0038, 0.9976], ["Si", 0.168, 0.3348, 0.9996], ["Si", 0.3335, 0.6658, 0.9996], ["Si", 0.3362, 0.1684, 0.9998], ["Si", 0.5044, 0.5041, 0.0004], ["Si", 0.6699, 0.8359, 0.9972], ["Si", 0.5013, 0.9981, 0.0006], ["Si", 0.6708, 0.3386, 0.0013], ["Si", 0.8374, 0.6711, 0.0006], ["Si", 0.8309, 0.1654, 0.9968], ["C", 0.1677, 0.6686, 0.0135], ["C", 0.3352, 0.0016, 0.0137], ["C", 0.1691, 0.1684, 0.013], ["C", 0.3353, 0.501, 0.0137], ["C", 0.5016, 0.8319, 0.0133], ["C", 0.5013, 0.3352, 0.014], ["C", 0.6701, 0.6704, 0.0134], ["C", 0.8347, 0.002, 0.0124], ["C", 0.6672, 0.168, 0.0133], ["C", 0.8367, 0.5038, 0.0143], ["C", 0.0034, 0.8376, 0.0132], ["C", 0.9992, 0.3336, 0.0123], ["Si", 0.1668, 0.6671, 0.054], ["Si", 0.3334, 0.0002, 0.0542], ["Si", 0.1667, 0.1667, 0.0538], ["Si", 0.3337, 0.5002, 0.0541], ["Si", 0.5006, 0.8329, 0.0539], ["Si", 0.4998, 0.3335, 0.0544], ["Si", 0.6673, 0.6679, 0.054], ["Si", 0.8336, 0.0005, 0.0532], ["Si", 0.6672, 0.1667, 0.0539], ["Si", 0.8342, 0.5008, 0.0545], ["Si", 0.0006, 0.8345, 0.0539], ["Si", 0.9993, 0.3328, 0.0534], ["C", 0.1667, 0.5, 0.0678], ["C", 0.3333, 0.8333, 0.0678], ["C", 0.1667, 1.0, 0.0678], ["C", 0.3333, 0.3333, 0.0678], ["C", 0.5, 0.6667, 0.0678], ["C", 0.5, 0.1667, 0.0678], ["C", 0.6667, 0.5, 0.0678], ["C", 0.8333, 0.8333, 0.0678], ["C", 0.6667, 1.0, 0.0678], ["C", 0.8333, 0.3333, 0.0678], ["C", 0.0, 0.6667, 0.0678], ["C", 0.0, 0.1667, 0.0678], ["Si", 0.1667, 0.5, 0.1087], ["Si", 0.3333, 0.8333, 0.1087], ["Si", 0.1667, 1.0, 0.1087], ["Si", 0.3333, 0.3333, 0.1087], ["Si", 0.5, 0.6667, 0.1087], ["Si", 0.5, 0.1667, 0.1087], ["Si", 0.6667, 0.5, 0.1087], ["Si", 0.8333, 0.8333, 0.1087], ["Si", 0.6667, 1.0, 0.1087], ["Si", 0.8333, 0.3333, 0.1087], ["Si", 0.0, 0.6667, 0.1087], ["Si", 0.0, 0.1667, 0.1087], ["C", 0.1667, 0.6667, 0.1223], ["C", 0.3333, 0.0, 0.1223], ["C", 0.1667, 0.1667, 0.1223], ["C", 0.3333, 0.5, 0.1223], ["C", 0.5, 0.8333, 0.1223], ["C", 0.5, 0.3333, 0.1223], ["C", 0.6667, 0.6667, 0.1223], ["C", 0.8333, 0.0, 0.1223], ["C", 0.6667, 0.1667, 0.1223], ["C", 0.8333, 0.5, 0.1223], ["C", 0.0, 0.8333, 0.1223], ["C", 0.0, 0.3333, 0.1223], ["Si", 0.1667, 0.6667, 0.163], ["Si", 0.3333, 0.0, 0.163], ["Si", 0.1667, 0.1667, 0.163], ["Si", 0.3333, 0.5, 0.163], ["Si", 0.5, 0.8333, 0.163], ["Si", 0.5, 0.3333, 0.163], ["Si", 0.6667, 0.6667, 0.163], ["Si", 0.8333, 0.0, 0.163], ["Si", 0.6667, 0.1667, 0.163], ["Si", 0.8333, 0.5, 0.163], ["Si", 0.0, 0.8333, 0.163], ["Si", 0.0, 0.3333, 0.163], ["C", 1.0, 0.5, 0.1764], ["C", 0.1667, 0.8333, 0.1764], ["C", 0.0, 0.0, 0.1764], ["C", 0.1667, 0.3333, 0.1764], ["C", 0.3333, 0.6667, 0.1764], ["C", 0.3333, 0.1667, 0.1764], ["C", 0.5, 0.5, 0.1764], ["C", 0.6667, 0.8333, 0.1764], ["C", 0.5, 1.0, 0.1764], ["C", 0.6667, 0.3333, 0.1764], ["C", 0.8333, 0.6667, 0.1764], ["C", 0.8333, 0.1667, 0.1764], ["Si", 1.0, 0.5, 0.2173], ["Si", 0.1667, 0.8333, 0.2173], ["Si", 0.0, 0.0, 0.2173], ["Si", 0.1667, 0.3333, 0.2173], ["Si", 0.3333, 0.6667, 0.2173], ["Si", 0.3333, 0.1667, 0.2173], ["Si", 0.5, 0.5, 0.2173], ["Si", 0.6667, 0.8333, 0.2173], ["Si", 0.5, 1.0, 0.2173], ["Si", 0.6667, 0.3333, 0.2173], ["Si", 0.8333, 0.6667, 0.2173], ["Si", 0.8333, 0.1667, 0.2173], ["C", 0.1667, 0.6667, 0.2309], ["C", 0.3333, 0.0, 0.2309], ["C", 0.1667, 0.1667, 0.2309], ["C", 0.3333, 0.5, 0.2309], ["C", 0.5, 0.8333, 0.2309], ["C", 0.5, 0.3333, 0.2309], ["C", 0.6667, 0.6667, 0.2309], ["C", 0.8333, 0.0, 0.2309], ["C", 0.6667, 0.1667, 0.2309], ["C", 0.8333, 0.5, 0.2309], ["C", 0.0, 0.8333, 0.2309], ["C", 0.0, 0.3333, 0.2309], ["H", 0.1667, 0.6667, 0.254], ["H", 0.3333, 0.0, 0.254], ["H", 0.1667, 0.1667, 0.254], ["H", 0.3333, 0.5, 0.254], ["H", 0.5, 0.8333, 0.254], ["H", 0.5, 0.3333, 0.254], ["H", 0.6667, 0.6667, 0.254], ["H", 0.8333, 0.0, 0.254], ["H", 0.6667, 0.1667, 0.254], ["H", 0.8333, 0.5, 0.254], ["H", 0.0, 0.8333, 0.254], ["H", 0.0, 0.3333, 0.254], ["O", 0.3223, 0.656, 0.9647], ["O", 0.4165, 0.186, 0.7378], ["Y", 0.4917, 0.9982, 0.8758], ["In", 0.1156, 0.1569, 0.6551], ["O", 0.2521, 0.1762, 0.7969], ["O", 0.6965, 0.5026, 0.7815], ["Y", 0.117, 0.9673, 0.8197], ["Y", 0.7746, 0.6057, 0.7339], ["Y", 0.1619, 0.3178, 0.7793], ["In", 0.3082, 0.5146, 0.6558], ["In", 0.4827, 0.9494, 0.8038], ["O", 0.6247, 0.6071, 0.8663], ["Y", 0.8113, 0.9432, 0.7698], ["O", 0.6877, 0.354, 0.6277], ["O", 0.593, 0.1605, 0.7817], ["O", 0.6712, 0.8375, 0.9626], ["O", 0.6761, 0.3522, 0.9664], ["O", 0.8327, 0.5493, 0.9068], ["O", 0.1761, 0.8429, 0.964], ["O", 0.6361, 0.0848, 0.8368], ["O", 0.001, 0.3318, 0.9061], ["Y", 0.754, 0.9923, 0.9272], ["O", 0.2541, 0.8523, 0.8013], ["O", 0.5179, 0.8522, 0.9069], ["In", 0.3903, 0.7815, 0.7073], ["In", 0.3667, 0.3433, 0.7198], ["In", 0.536, 0.3782, 0.8611], ["O", 0.1771, 0.3424, 0.9647], ["O", 0.0019, 0.8416, 0.913], ["O", 0.0372, 0.7016, 0.7322], ["O", 0.7714, 0.0682, 0.7318], ["O", 0.3225, 0.1691, 0.6285], ["O", 0.5132, 0.506, 0.9652], ["Y", 0.9898, 0.2228, 0.7139], ["Y", 0.344, 0.3484, 0.934], ["In", 0.7625, 0.8704, 0.7068], ["O", 0.3795, 0.7679, 0.7513], ["O", 0.3289, 0.6663, 0.6266], ["O", 0.893, 0.8477, 0.8046], ["Y", 0.3705, 0.0328, 0.66], ["Y", 0.8601, 0.7554, 0.8778], ["In", 0.144, 0.4787, 0.9355], ["O", 0.5352, 0.3526, 0.9127], ["O", 0.4944, 0.5059, 0.6297], ["O", 0.921, 0.268, 0.8495], ["O", 0.9177, 0.5707, 0.6681], ["O", 0.6747, 0.8579, 0.6264], ["O", 0.8241, 0.6687, 0.6254], ["Y", 0.1684, 0.9783, 0.7266], ["Y", 0.1469, 0.6368, 0.7652], ["O", 0.8003, 0.7153, 0.6875], ["O", 0.171, 0.6649, 0.9134], ["Y", 0.1821, 0.6416, 0.8334], ["O", 0.0813, 0.426, 0.743], ["O", 0.754, 0.4225, 0.8431], ["O", 0.0083, 0.7403, 0.8451], ["O", 0.0014, 0.9884, 0.6258], ["Y", 0.1291, 0.2901, 0.874], ["Y", 0.6277, 0.1818, 0.7262], ["O", 0.5877, 0.1342, 0.6806], ["In", 0.9243, 0.4141, 0.6411], ["O", 0.9167, 0.161, 0.7936], ["O", 0.9538, 0.3355, 0.6791], ["O", 0.1601, 0.3368, 0.6265], ["Y", 0.8299, 0.0311, 0.84], ["Y", 0.4756, 0.2896, 0.7813], ["In", 0.4725, 0.6587, 0.7727], ["O", 0.813, 0.1569, 0.9623], ["O", 0.6082, 0.8516, 0.7977], ["O", 0.2484, 0.5021, 0.8534], ["Y", 0.4495, 0.6571, 0.8762], ["Y", 0.9874, 0.8064, 0.6576], ["O", 0.8441, 0.1867, 0.6248], ["O", 0.0076, 0.0102, 0.963], ["O", 0.4963, 0.9904, 0.9655], ["O", 0.0507, 0.0795, 0.8486], ["In", 0.1637, 0.0145, 0.9332], ["O", 0.2293, 0.5992, 0.6877], ["O", 0.3447, 0.1694, 0.9641], ["O", 0.9052, 0.0519, 0.6785], ["O", 0.3207, 0.4975, 0.9086], ["O", 0.3539, 0.0046, 0.9133], ["O", 0.1745, 0.8437, 0.6281], ["O", 0.5696, 0.4618, 0.7029], ["O", 0.5749, 0.8328, 0.6856], ["In", 0.6826, 0.5196, 0.9392], ["O", 0.6772, 0.1536, 0.9035], ["O", 0.6548, 0.7321, 0.7453], ["O", 0.3967, 0.8068, 0.8492], ["O", 0.7923, 0.4048, 0.7259], ["In", 0.8452, 0.6167, 0.8136], ["O", 0.2473, 0.3336, 0.6824], ["Y", 0.8037, 0.2906, 0.8091], ["Y", 0.8393, 0.3552, 0.8836], ["In", 0.007, 0.5213, 0.705], ["O", 0.786, 0.9204, 0.8822], ["O", 0.3986, 0.4387, 0.7621], ["In", 0.3529, 0.8222, 0.9361], ["O", 0.9852, 0.5312, 0.8014], ["O", 0.1908, 0.1819, 0.9072], ["O", 0.3151, 0.9214, 0.7023], ["O", 0.8444, 0.6723, 0.9652], ["O", 0.1575, 0.0136, 0.6797], ["O", 0.1546, 0.1943, 0.7373], ["O", 0.5055, 0.0055, 0.6266], ["In", 0.0083, 0.6777, 0.9357], ["Y", 0.5464, 0.1741, 0.9373], ["O", 0.2624, 0.5582, 0.7947], ["Y", 0.694, 0.0262, 0.6567], ["Y", 0.6713, 0.5103, 0.6608], ["O", 0.9352, 0.8987, 0.7366], ["O", 0.001, 0.51, 0.9642]]}, "structure_after_r2scan": {"lattice_angstrom": [[9.228, 5.328, 0.0], [-9.228, 5.328, 0.0], [0.0, 0.0, 46.346]], "sites_fractional": [["Si", 0.0006, 0.5021, 0.5833], ["Si", 0.1699, 0.8367, 0.5928], ["Si", 0.9982, 0.9963, 0.5914], ["Si", 0.1674, 0.3324, 0.5913], ["Si", 0.3328, 0.6635, 0.5928], ["Si", 0.332, 0.1669, 0.5931], ["Si", 0.4976, 0.5004, 0.593], ["Si", 0.6658, 0.8303, 0.5913], ["Si", 0.5011, 0.9971, 0.5914], ["Si", 0.6635, 0.3331, 0.5922], ["Si", 0.8312, 0.669, 0.5902], ["Si", 0.8321, 0.1682, 0.5907], ["C", 0.1683, 0.6693, 0.5781], ["C", 0.3348, 0.0013, 0.5786], ["C", 0.1655, 0.1653, 0.5783], ["C", 0.3319, 0.4987, 0.578], ["C", 0.4978, 0.8301, 0.5779], ["C", 0.4982, 0.3332, 0.5788], ["C", 0.6641, 0.6643, 0.5771], ["C", 0.8335, 0.0012, 0.5779], ["C", 0.6656, 0.1677, 0.5779], ["C", 0.8314, 0.4995, 0.5776], ["C", 0.0014, 0.8323, 0.5776], ["C", 0.0007, 0.3342, 0.5774], ["Si", 0.1678, 0.6681, 0.5365], ["Si", 0.3335, 0.0007, 0.5377], ["Si", 0.1671, 0.1665, 0.5375], ["Si", 0.334, 0.4999, 0.5375], ["Si", 0.4996, 0.8322, 0.5374], ["Si", 0.4992, 0.3329, 0.5378], ["Si", 0.6656, 0.6662, 0.5371], ["Si", 0.833, 0.9998, 0.5373], ["Si", 0.6655, 0.1663, 0.5372], ["Si", 0.8322, 0.4997, 0.5362], ["Si", 0.0006, 0.8337, 0.5372], ["Si", 0.0003, 0.3329, 0.5361], ["C", 0.1667, 0.5, 0.5235], ["C", 0.3333, 0.8333, 0.5235], ["C", 0.1667, 1.0, 0.5235], ["C", 0.3333, 0.3333, 0.5235], ["C", 0.5, 0.6667, 0.5235], ["C", 0.5, 0.1667, 0.5235], ["C", 0.6667, 0.5, 0.5235], ["C", 0.8333, 0.8333, 0.5235], ["C", 0.6667, 1.0, 0.5235], ["C", 0.8333, 0.3333, 0.5235], ["C", 0.0, 0.6667, 0.5235], ["C", 0.0, 0.1667, 0.5235], ["Si", 0.1667, 0.5, 0.4826], ["Si", 0.3333, 0.8333, 0.4826], ["Si", 0.1667, 1.0, 0.4826], ["Si", 0.3333, 0.3333, 0.4826], ["Si", 0.5, 0.6667, 0.4826], ["Si", 0.5, 0.1667, 0.4826], ["Si", 0.6667, 0.5, 0.4826], ["Si", 0.8333, 0.8333, 0.4826], ["Si", 0.6667, 1.0, 0.4826], ["Si", 0.8333, 0.3333, 0.4826], ["Si", 0.0, 0.6667, 0.4826], ["Si", 0.0, 0.1667, 0.4826], ["C", 0.1667, 0.6667, 0.469], ["C", 0.3333, 0.0, 0.469], ["C", 0.1667, 0.1667, 0.469], ["C", 0.3333, 0.5, 0.469], ["C", 0.5, 0.8333, 0.469], ["C", 0.5, 0.3333, 0.469], ["C", 0.6667, 0.6667, 0.469], ["C", 0.8333, 0.0, 0.469], ["C", 0.6667, 0.1667, 0.469], ["C", 0.8333, 0.5, 0.469], ["C", 0.0, 0.8333, 0.469], ["C", 0.0, 0.3333, 0.469], ["Si", 0.1667, 0.6667, 0.4283], ["Si", 0.3333, 0.0, 0.4283], ["Si", 0.1667, 0.1667, 0.4283], ["Si", 0.3333, 0.5, 0.4283], ["Si", 0.5, 0.8333, 0.4283], ["Si", 0.5, 0.3333, 0.4283], ["Si", 0.6667, 0.6667, 0.4283], ["Si", 0.8333, 0.0, 0.4283], ["Si", 0.6667, 0.1667, 0.4283], ["Si", 0.8333, 0.5, 0.4283], ["Si", 0.0, 0.8333, 0.4283], ["Si", 0.0, 0.3333, 0.4283], ["C", 1.0, 0.5, 0.4148], ["C", 0.1667, 0.8333, 0.4148], ["C", 0.0, 0.0, 0.4148], ["C", 0.1667, 0.3333, 0.4148], ["C", 0.3333, 0.6667, 0.4148], ["C", 0.3333, 0.1667, 0.4148], ["C", 0.5, 0.5, 0.4148], ["C", 0.6667, 0.8333, 0.4148], ["C", 0.5, 1.0, 0.4148], ["C", 0.6667, 0.3333, 0.4148], ["C", 0.8333, 0.6667, 0.4148], ["C", 0.8333, 0.1667, 0.4148], ["Si", 1.0, 0.5, 0.374], ["Si", 0.1667, 0.8333, 0.374], ["Si", 0.0, 0.0, 0.374], ["Si", 0.1667, 0.3333, 0.374], ["Si", 0.3333, 0.6667, 0.374], ["Si", 0.3333, 0.1667, 0.374], ["Si", 0.5, 0.5, 0.374], ["Si", 0.6667, 0.8333, 0.374], ["Si", 0.5, 1.0, 0.374], ["Si", 0.6667, 0.3333, 0.374], ["Si", 0.8333, 0.6667, 0.374], ["Si", 0.8333, 0.1667, 0.374], ["C", 0.1667, 0.6667, 0.3604], ["C", 0.3333, 0.0, 0.3604], ["C", 0.1667, 0.1667, 0.3604], ["C", 0.3333, 0.5, 0.3604], ["C", 0.5, 0.8333, 0.3604], ["C", 0.5, 0.3333, 0.3604], ["C", 0.6667, 0.6667, 0.3604], ["C", 0.8333, 0.0, 0.3604], ["C", 0.6667, 0.1667, 0.3604], ["C", 0.8333, 0.5, 0.3604], ["C", 0.0, 0.8333, 0.3604], ["C", 0.0, 0.3333, 0.3604], ["H", 0.1667, 0.6667, 0.3373], ["H", 0.3333, 0.0, 0.3373], ["H", 0.1667, 0.1667, 0.3373], ["H", 0.3333, 0.5, 0.3373], ["H", 0.5, 0.8333, 0.3373], ["H", 0.5, 0.3333, 0.3373], ["H", 0.6667, 0.6667, 0.3373], ["H", 0.8333, 0.0, 0.3373], ["H", 0.6667, 0.1667, 0.3373], ["H", 0.8333, 0.5, 0.3373], ["H", 0.0, 0.8333, 0.3373], ["H", 0.0, 0.3333, 0.3373], ["Si", 0.9995, 0.5001, 0.0], ["Si", 0.1687, 0.8338, 0.0001], ["Si", 0.0021, 0.003, 0.9989], ["Si", 0.1662, 0.3329, 0.0007], ["Si", 0.3325, 0.6637, 0.9999], ["Si", 0.3369, 0.1662, 0.0003], ["Si", 0.5015, 0.5018, 0.0012], ["Si", 0.671, 0.8346, 0.9977], ["Si", 0.5, 0.9957, 0.0004], ["Si", 0.6689, 0.3362, 0.0016], ["Si", 0.8365, 0.6689, 0.0013], ["Si", 0.8309, 0.1656, 0.9981], ["C", 0.1669, 0.6668, 0.0134], ["C", 0.3344, 0.9991, 0.0136], ["C", 0.1694, 0.1669, 0.0132], ["C", 0.3335, 0.4993, 0.0139], ["C", 0.5016, 0.8305, 0.0128], ["C", 0.5006, 0.3338, 0.0141], ["C", 0.6689, 0.6682, 0.0134], ["C", 0.8351, 0.0015, 0.0127], ["C", 0.6658, 0.1662, 0.0131], ["C", 0.8353, 0.5017, 0.0143], ["C", 0.0029, 0.8361, 0.0131], ["C", 0.9984, 0.3326, 0.0129], ["Si", 0.1667, 0.6668, 0.0542], ["Si", 0.3334, 0.9997, 0.0543], ["Si", 0.167, 0.1665, 0.0541], ["Si", 0.3334, 0.5001, 0.0544], ["Si", 0.5006, 0.8326, 0.0538], ["Si", 0.4997, 0.3331, 0.0546], ["Si", 0.6671, 0.6675, 0.0542], ["Si", 0.8337, 0.0004, 0.0536], ["Si", 0.6667, 0.1663, 0.0541], ["Si", 0.8339, 0.5003, 0.0546], ["Si", 0.0006, 0.8341, 0.0541], ["Si", 0.9992, 0.3328, 0.0539], ["C", 0.1667, 0.5, 0.0678], ["C", 0.3333, 0.8333, 0.0678], ["C", 0.1667, 1.0, 0.0678], ["C", 0.3333, 0.3333, 0.0678], ["C", 0.5, 0.6667, 0.0678], ["C", 0.5, 0.1667, 0.0678], ["C", 0.6667, 0.5, 0.0678], ["C", 0.8333, 0.8333, 0.0678], ["C", 0.6667, 1.0, 0.0678], ["C", 0.8333, 0.3333, 0.0678], ["C", 0.0, 0.6667, 0.0678], ["C", 0.0, 0.1667, 0.0678], ["Si", 0.1667, 0.5, 0.1087], ["Si", 0.3333, 0.8333, 0.1087], ["Si", 0.1667, 1.0, 0.1087], ["Si", 0.3333, 0.3333, 0.1087], ["Si", 0.5, 0.6667, 0.1087], ["Si", 0.5, 0.1667, 0.1087], ["Si", 0.6667, 0.5, 0.1087], ["Si", 0.8333, 0.8333, 0.1087], ["Si", 0.6667, 1.0, 0.1087], ["Si", 0.8333, 0.3333, 0.1087], ["Si", 0.0, 0.6667, 0.1087], ["Si", 0.0, 0.1667, 0.1087], ["C", 0.1667, 0.6667, 0.1223], ["C", 0.3333, 0.0, 0.1223], ["C", 0.1667, 0.1667, 0.1223], ["C", 0.3333, 0.5, 0.1223], ["C", 0.5, 0.8333, 0.1223], ["C", 0.5, 0.3333, 0.1223], ["C", 0.6667, 0.6667, 0.1223], ["C", 0.8333, 0.0, 0.1223], ["C", 0.6667, 0.1667, 0.1223], ["C", 0.8333, 0.5, 0.1223], ["C", 0.0, 0.8333, 0.1223], ["C", 0.0, 0.3333, 0.1223], ["Si", 0.1667, 0.6667, 0.163], ["Si", 0.3333, 0.0, 0.163], ["Si", 0.1667, 0.1667, 0.163], ["Si", 0.3333, 0.5, 0.163], ["Si", 0.5, 0.8333, 0.163], ["Si", 0.5, 0.3333, 0.163], ["Si", 0.6667, 0.6667, 0.163], ["Si", 0.8333, 0.0, 0.163], ["Si", 0.6667, 0.1667, 0.163], ["Si", 0.8333, 0.5, 0.163], ["Si", 0.0, 0.8333, 0.163], ["Si", 0.0, 0.3333, 0.163], ["C", 1.0, 0.5, 0.1764], ["C", 0.1667, 0.8333, 0.1764], ["C", 0.0, 0.0, 0.1764], ["C", 0.1667, 0.3333, 0.1764], ["C", 0.3333, 0.6667, 0.1764], ["C", 0.3333, 0.1667, 0.1764], ["C", 0.5, 0.5, 0.1764], ["C", 0.6667, 0.8333, 0.1764], ["C", 0.5, 1.0, 0.1764], ["C", 0.6667, 0.3333, 0.1764], ["C", 0.8333, 0.6667, 0.1764], ["C", 0.8333, 0.1667, 0.1764], ["Si", 1.0, 0.5, 0.2173], ["Si", 0.1667, 0.8333, 0.2173], ["Si", 0.0, 0.0, 0.2173], ["Si", 0.1667, 0.3333, 0.2173], ["Si", 0.3333, 0.6667, 0.2173], ["Si", 0.3333, 0.1667, 0.2173], ["Si", 0.5, 0.5, 0.2173], ["Si", 0.6667, 0.8333, 0.2173], ["Si", 0.5, 1.0, 0.2173], ["Si", 0.6667, 0.3333, 0.2173], ["Si", 0.8333, 0.6667, 0.2173], ["Si", 0.8333, 0.1667, 0.2173], ["C", 0.1667, 0.6667, 0.2309], ["C", 0.3333, 0.0, 0.2309], ["C", 0.1667, 0.1667, 0.2309], ["C", 0.3333, 0.5, 0.2309], ["C", 0.5, 0.8333, 0.2309], ["C", 0.5, 0.3333, 0.2309], ["C", 0.6667, 0.6667, 0.2309], ["C", 0.8333, 0.0, 0.2309], ["C", 0.6667, 0.1667, 0.2309], ["C", 0.8333, 0.5, 0.2309], ["C", 0.0, 0.8333, 0.2309], ["C", 0.0, 0.3333, 0.2309], ["H", 0.1667, 0.6667, 0.254], ["H", 0.3333, 0.0, 0.254], ["H", 0.1667, 0.1667, 0.254], ["H", 0.3333, 0.5, 0.254], ["H", 0.5, 0.8333, 0.254], ["H", 0.5, 0.3333, 0.254], ["H", 0.6667, 0.6667, 0.254], ["H", 0.8333, 0.0, 0.254], ["H", 0.6667, 0.1667, 0.254], ["H", 0.8333, 0.5, 0.254], ["H", 0.0, 0.8333, 0.254], ["H", 0.0, 0.3333, 0.254], ["O", 0.319, 0.6492, 0.9647], ["O", 0.4237, 0.1889, 0.738], ["Y", 0.5006, 0.9859, 0.8757], ["In", 0.1258, 0.1498, 0.6545], ["O", 0.2691, 0.1826, 0.8004], ["O", 0.7057, 0.4942, 0.7804], ["Y", 0.1285, 0.9576, 0.8169], ["Y", 0.7735, 0.5937, 0.7319], ["Y", 0.1723, 0.3186, 0.7797], ["In", 0.2553, 0.4972, 0.6576], ["In", 0.4887, 0.9409, 0.8005], ["O", 0.6529, 0.6428, 0.8679], ["Y", 0.8247, 0.9405, 0.7697], ["O", 0.6715, 0.3506, 0.6275], ["O", 0.6016, 0.156, 0.7796], ["O", 0.6844, 0.8398, 0.9629], ["O", 0.6707, 0.3472, 0.9662], ["O", 0.8185, 0.5287, 0.9071], ["O", 0.1734, 0.8362, 0.9638], ["O", 0.6361, 0.0765, 0.8344], ["O", 0.9971, 0.2979, 0.9089], ["Y", 0.836, 0.0081, 0.9344], ["O", 0.2595, 0.8481, 0.8008], ["O", 0.5052, 0.8338, 0.9053], ["In", 0.4092, 0.7926, 0.71], ["In", 0.3748, 0.3452, 0.7196], ["In", 0.6423, 0.4503, 0.8754], ["O", 0.1678, 0.3332, 0.9655], ["O", 0.9887, 0.8384, 0.9158], ["O", 0.0568, 0.7096, 0.7313], ["O", 0.7794, 0.0671, 0.7323], ["O", 0.3243, 0.1632, 0.6287], ["O", 0.5024, 0.5005, 0.9656], ["Y", 0.0009, 0.224, 0.7143], ["Y", 0.3309, 0.3363, 0.9361], ["In", 0.7799, 0.8771, 0.7073], ["O", 0.3958, 0.7762, 0.7542], ["O", 0.3161, 0.6551, 0.6273], ["O", 0.9078, 0.8359, 0.8009], ["Y", 0.381, 0.0316, 0.6578], ["Y", 0.9016, 0.8187, 0.8749], ["In", 0.1383, 0.4699, 0.9367], ["O", 0.5249, 0.3585, 0.9125], ["O", 0.4917, 0.5009, 0.628], ["O", 0.9252, 0.2592, 0.8488], ["O", 0.9022, 0.5493, 0.6674], ["O", 0.6706, 0.8289, 0.6256], ["O", 0.827, 0.6673, 0.6249], ["Y", 0.1824, 0.9821, 0.726], ["Y", 0.1551, 0.6324, 0.7651], ["O", 0.8079, 0.7187, 0.687], ["O", 0.1581, 0.6509, 0.9135], ["Y", 0.1885, 0.6332, 0.833], ["O", 0.0899, 0.4221, 0.7443], ["O", 0.7498, 0.4158, 0.8426], ["O", 0.0174, 0.7372, 0.8449], ["O", 0.0002, 0.9808, 0.6264], ["Y", 0.122, 0.2653, 0.8744], ["Y", 0.6271, 0.1697, 0.7249], ["O", 0.6426, 0.1613, 0.6766], ["In", 0.8225, 0.3313, 0.6549], ["O", 0.9241, 0.1558, 0.7944], ["O", 0.0054, 0.3605, 0.6777], ["O", 0.1565, 0.3254, 0.6266], ["Y", 0.8202, 0.0257, 0.8388], ["Y", 0.4864, 0.2886, 0.7805], ["In", 0.4875, 0.6576, 0.7734], ["O", 0.8175, 0.1585, 0.9631], ["O", 0.6248, 0.8497, 0.7989], ["O", 0.2373, 0.4824, 0.8546], ["Y", 0.4422, 0.6446, 0.8771], ["Y", 0.9922, 0.7937, 0.6563], ["O", 0.838, 0.1828, 0.6257], ["O", 0.0097, 0.0114, 0.9635], ["O", 0.4934, 0.9869, 0.9651], ["O", 0.0371, 0.0361, 0.8499], ["In", 0.1752, 0.003, 0.9346], ["O", 0.2381, 0.6217, 0.6908], ["O", 0.3472, 0.165, 0.9641], ["O", 0.9133, 0.0571, 0.6781], ["O", 0.3124, 0.4845, 0.9093], ["O", 0.3561, 0.9961, 0.9126], ["O", 0.1813, 0.8422, 0.6281], ["O", 0.5781, 0.4592, 0.7025], ["O", 0.5855, 0.8287, 0.6874], ["In", 0.6752, 0.5182, 0.9421], ["O", 0.6639, 0.1885, 0.8968], ["O", 0.6678, 0.7297, 0.7454], ["O", 0.4007, 0.7931, 0.8484], ["O", 0.8023, 0.3965, 0.7247], ["In", 0.8561, 0.6147, 0.8122], ["O", 0.2483, 0.3285, 0.6831], ["Y", 0.8088, 0.2831, 0.8069], ["Y", 0.8676, 0.3556, 0.8839], ["In", 0.0155, 0.528, 0.7042], ["O", 0.8063, 0.96, 0.8846], ["O", 0.4088, 0.4386, 0.7623], ["In", 0.3537, 0.8131, 0.936], ["O", 0.9908, 0.5229, 0.8012], ["O", 0.1836, 0.1628, 0.9081], ["O", 0.3827, 0.9685, 0.7041], ["O", 0.8443, 0.671, 0.9655], ["O", 0.1672, 0.0003, 0.6794], ["O", 0.1652, 0.1953, 0.7384], ["O", 0.5113, 0.9962, 0.6266], ["In", 0.0001, 0.6686, 0.9362], ["Y", 0.5526, 0.1692, 0.9368], ["O", 0.2741, 0.558, 0.795], ["Y", 0.6959, 0.992, 0.654], ["Y", 0.6591, 0.5275, 0.6582], ["O", 0.9534, 0.9114, 0.7358], ["O", 0.9957, 0.5032, 0.9644]]}, "definitions": "The barrier for holes is the channel's valence edge less the insulator's, and that for electrons is the insulator's conduction edge less the channel's. By our own rule, the glass's valence edge passes over one filled level for every 20 anions, which in oxides usually puts it 0.2 to 0.7 eV under the highest, and with nitrogen can put it further. Its conduction edge passes over up to as many empty levels that are spread over fewer than ten atoms.", "run_times": ["r²SCAN and HSE06 on the channel's crystal (8 atoms): 8 s on 16 vCPUs (Intel Xeon).", "melt, quench and vibrations of the glass with PET-MAD, 6 runs (105 atoms): 2,393 to 2,905 s each on 4 vCPUs (AMD EPYC).", "r²SCAN relaxation of the glass in the DFT code, 6 runs (105 atoms): 129 to 949 s each on 16 vCPUs (AMD EPYC, Intel Xeon).", "levels of the glass in the DFT code, once with HSE06 and twice with dielectric-dependent PBE0, 6 runs (105 atoms): 216 to 539 s each on 16 vCPUs (AMD EPYC, Intel Xeon).", "melt and quench of the insulator on the channel with PET-MAD, 10 runs (280 atoms): 913 to 1,660 s each on 16 vCPUs (AMD EPYC, Intel Xeon).", "r²SCAN relaxation of the stack in the DFT code, 10 runs (376 atoms): 301 to 794 s each on 16 vCPUs (Intel Xeon)."]}